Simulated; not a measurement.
{"formula": "TmAs", "space_group": "Fm-3m", "property": "relaxed structure and ground state", "method": {"name": "PBE0", "program": "our DFT code", "in_general": "The crystal is relaxed with density functional theory in our DFT code, a plane-wave PAW code, using PBE0, a hybrid functional with a quarter of exact exchange, with spin. DFT starts from a learned potential's guess (PET-MAD or PET-OMat) where that lies near the starting structure, and from the starting structure too where the guess goes far. A few collinear magnetic orders are tried wherever a moment survives, and the relaxation keeps the starting symmetry unless such an order lowers it. All this is at 0 K, for perfectly ordered crystals, without zero-point energy, spin–orbit coupling, a Hubbard U or long-range dispersion forces. Here r²SCAN relaxes each crystal first and searches its magnetic orders. PBE0 then relaxes it again on a coarser k-mesh, and its energy is corrected to the usual mesh by the change that r²SCAN shows between the two. In HSE06, where we tested it, that leaves an error of about 2 meV per atom in an insulator, and up to 20 in a metal. Where both functionals give a crystal no moments and a gap of over 0.15 eV, and r²SCAN shows that the coarser mesh displaces its structure, that is corrected in the same way.", "caveats": ["Holding 4f in the core can leave false steps in formation energy against La and Lu, which keep it in the valence. We haven't measured them in PBE0. A frozen 4f shell overstates the lanthanides' contraction. In our r²SCAN tests against measured cells, insulators' volumes were typically 2% too large with Pr or Nd and 1 to 2% too small with Dy to Tm, against 0.5% too large with Y, La or Lu.", "Our PAW files hold the 4f electrons of Tm in the core, as those of a trivalent ion, so its 4f moments and levels are left out unless a method treats that shell by name."]}, "notes": ["Tm is calculated as trivalent, with its 4f electrons held in the core, so their moment and levels are left out. Its PAW file is pslibrary's, regenerated by Quantum ESPRESSO 7.5's atomic code with an added f projector that was set by agreement with VASP.", "Holding 4f in the core can leave false steps in formation energy against La and Lu, which keep it in the valence. We haven't measured them in PBE0. A frozen 4f shell overstates the lanthanides' contraction. In our r²SCAN tests against measured cells, insulators' volumes were typically 2% too large with Pr or Nd and 1 to 2% too small with Dy to Tm, against 0.5% too large with Y, La or Lu.", "PBE0 began from r²SCAN's result, and ran on a coarser k-mesh. Its energy is corrected to the usual mesh by the change that r²SCAN shows between the two, which in a metal leaves it uncertain by 5 to 20 meV per atom."], "caution": "Some of these results are doubtful; see the notes after them.", "structure": {"cell": {"a": 5.723}, "sites": [["Tm", "4a", 0, 0, 0], ["As", "4b", 0.5, 0.5, 0.5]], "relaxed_in": "PBE0", "starting_structure": "a measured one from the Crystallography Open Database", "before_relaxation": {"space_group": "Fm-3m", "cell": {"a": 5.711}, "sites": [["Tm", "4a", 0, 0, 0], ["As", "4b", 0.5, 0.5, 0.5]]}}, "values": {"volume_Å3_per_atom": 23.43, "density_g_per_cm3": 8.64, "magnetic_order_without_4f_moments": "none"}, "measured": ["Measured at an unlisted temperature: a = 5.711 Å (Wyckoff, Crystal Structures, volume 1, 1963; COD 9008750). The relaxed volume is 0.6% larger."], "notes_on_the_results": {"notes": ["Relaxed TmAs: space group Fm-3m, 2 atoms in the primitive cell, 23.43 Å³ per atom, 8.64 g/cm³", "Neighbours: Tm has 6 As at 2.86 Å [TmAs₆ octahedron]. As has 6 Tm at 2.86 Å.", "Formation energy: −1.740 eV per atom, from hcp Tm (space group P6_3/mmc, with weak antiferromagnetic 5d moments in PBE0) and grey As (space group R-3m).", "Magnetism: no moments. Tm's 4f moment is left out, since its 4f electrons are held in the core. No lower state with moments came from a search in r²SCAN.", "r²SCAN had relaxed the crystal to 23.34 Å³ per atom.", "Band gap (PBE0): not settled. The run ends with no gap, but an unscreened hybrid keeps a slight overlap of bands that its start had, so a gap of a few tenths of an eV isn't ruled out."]}, "run_times": {"this_calculation": ["Our DFT code, r²SCAN single point, 6 runs (2 atoms): from 2 s (6×6×6 k-mesh, spin-polarised) to 6 s (11×11×11 k-mesh, spin-polarised, light settings) on 4 vCPUs, summing to 19 s.", "Our DFT code, r²SCAN relaxation, 2 runs (2 atoms, 4 steps): 5 s (2,000 k-points) and 17 s (17×17×17 k-mesh) on 4 vCPUs.", "Our DFT code, PBE0 relaxation (2 atoms, 1,024 k-points, 4 steps): 1.7 min on 16 vCPUs (AMD EPYC).", "Together these used 30 vCPU-minutes."]}}